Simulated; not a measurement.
{"formula": "CeRhPb", "space_group": "P-62m", "property": "altermagnetism and spin splitting", "method": {"name": "r²SCAN", "program": "dft", "known_error": "Its classing of a given order agreed with a second analysis for all 137 antiferromagnets in our tests, so it is as sure as the calculated order and structure."}, "notes": ["The values leave out spin–orbit coupling.", "The remaining notes are on the crystal's structure and ground state.", "r²SCAN leaves the 4f electron of trivalent Ce at the Fermi level, which can make an insulator a metal. A partly filled 4f shell has several states in r²SCAN, and a calculation can end in one that is up to 0.1 eV per atom above the lowest.", "r²SCAN can give a metal moments that are too large, or that the real one lacks, and can choose the wrong order."], "caution": "The crystal's structure or ground state is in some doubt; see the notes after the results.", "structure": {"cell": {"a": 7.748, "c": 3.991}, "sites": [["Ce", "3f", 0.411, 0, 0], ["Rh", "1a", 0, 0, 0], ["Rh", "2d", "1/3", "2/3", 0.5], ["Pb", "3g", 0.7417, 0, 0.5]], "relaxed_in": "r²SCAN", "starting_structure": "a calculated one from the Materials Project"}, "values": {"is_altermagnet": false, "largest_spin_moment_within_a_sphere_μB": 0.8}, "ground_state": {"method": "r²SCAN", "program": "dft", "energy_above_hull_meV_per_atom": 0, "magnetic_order": "antiferromagnetic", "kind_of_order_is_decided_in_this_method": false}, "notes_on_the_results": {"notes": ["In the calculated order, spins are parallel out to 3.99 Å, and opposed in 1/3 of the Ce–Ce pairs at 4.05 Å and in 2/3 at 5.52 Å. The real crystal's pattern can be another.", "It isn't an altermagnet, since a translation takes one spin's atoms to the other's, which makes the two spins' bands the same at every k-point. None of the orders that were searched is one.", "The remaining notes are on the crystal's structure and ground state.", "Learned potentials relaxed some other structures of this formula and put them higher, and DFT didn't calculate them, so one may still be lower.", "The magnetic order is undecided, since the lowest states are too close to rank with confidence."]}}